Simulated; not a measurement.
{"property": "adsorption energy", "adsorbate": "CHF3", "adsorbate_name": "trifluoromethane", "adsorbate_formula": "CHF3", "surface": "bare anatase TiO₂(101)", "series": ["Adsorption of the fluoromethanes on bare anatase TiO₂(101), changing the number of F", "Adsorption of compounds of C on bare anatase TiO₂(101), changing the ligands", "Adsorption of CHF3 on bare oxides, changing the oxide"], "definition": "The energy of the slab with one adsorbate, less those of the relaxed clean slab and the free adsorbate, so that a negative one means binding. It has no zero-point, thermal or spin–orbit term.", "method": "Plane-wave PAW DFT, with a dipole correction and Gaussian smearing of 0.01 eV, extrapolated to none. r²SCAN+rVV10 relaxed the slabs at a cutoff of 570 eV with the Γ point. rev-vdW-DF2, RPBE-D3, HSE06-D3 and ωB97M-V are self-consistent single points on those structures, at 510 eV (570 for ωB97M-V). D3 is the dftd3 library's, with zero damping for RPBE and Becke–Johnson damping for HSE06. The free adsorbate is in a box, at Γ. The DFT code's cutoffs are the middle of a smooth edge, and its single points have its search for lower electronic states. The slab's runs have no spin, and that with the adsorbate was tested for a magnetic state.", "slab": "The slab was cut from the bulk crystal, with 4 corrugated layers, of which the lowest is held. Its back is bare and relaxed. Its cell has 96 O and 48 Ti, and one adsorbate on one side, which is 0.86 per nm².", "search": "The learned potential PET-MAD with D3 and another learned potential proposed poses from 208 starts and 48 further moves. DFT took a few steps in 10 trials, and went on to relax 4. The search was for the whole molecule, and didn't look for its reactions, whose products may lie much lower. Starts were put in contact, so a barrier may lie between the gas and a structure here.", "known_errors": "Against 25 measured energies of small molecules on bare MgO, TiO₂ and ZnO, r²SCAN+rVV10 passed our check. It missed them by 0.12 eV on average (20% of their mean), always binding too strongly, and changes between like cases by 0.08 eV (23%). The other methods' errors in the energies were 9% in rev-vdW-DF2, 17% in RPBE-D3, 24% in HSE06-D3 and 19% in ωB97M-V. None of those adsorbates had F, so this case counts as unchecked. In 76 adsorptions of molecules on silicon and, less often, its oxide and nitride, mostly weak ones, the mean differences from our values corrected to CCSD(T) were 8% (0.05 eV) for r²SCAN+rVV10, 10% for rev-vdW-DF2, 12% for ωB97M-V, 15% for RPBE-D3 and 17% for HSE06-D3. In 70 random cases, two searches that were at least as thorough as this one differed by over 0.05 eV in five (by up to 1.2 eV, or about 50%), and in a sixth only one of them found a minimum with the molecule whole. So a lower structure is missed in a few per cent or more. In 25 cases, 1.3 to 2 times the area moved the energy by 0.02 eV on average (1%), and 0.19 at most. In 27 cases on nine crystalline faces, a slab half as thick again moved it by 0.01 eV on average (1%) and 0.08 at most, but on rutile TiO₂(110) the thickness moved it by up to 0.3 eV (12%).", "adsorption_energy_eV": {"r²SCAN+rVV10": -0.52, "rev-vdW-DF2": -0.38, "RPBE-D3": -0.31, "HSE06-D3": -0.44, "ωB97M-V": -0.51}, "agreement": "The 5 functionals agree on the sign. They span 0.21 eV, or 40% of r²SCAN+rVV10's value.", "log10_of_the_desorption_rate_per_s": {"about": "Only an estimate, which takes the binding energy for the barrier. Its prefactor of 1e16 per second is assumed, and could be off by two or three powers of ten. Each 0.1 eV of error in the energy is about another, and r²SCAN+rVV10 mostly binds too strongly, so the true rate is probably higher, and may lie outside the range. A reaction may come first.", "150 °C": {"r²SCAN+rVV10": 10, "range_over_the_functionals": [10, 12]}, "300 °C": {"r²SCAN+rVV10": 11, "range_over_the_functionals": [11, 13]}}, "in_r²SCAN+rVV10": {"geometry": {"about": "A bond here is a distance within 0.4 Å of the sum of two covalent radii, or 0.3 Å with H.", "binding": "1 of its F is bonded to 1 Ti of the surface.", "bonds_to_the_surface": {"adsorbate F (which had bonds to 1 C) to surface Ti (which had bonds to 5 O)": {"ang": [2.37], "bond_index_ICOBI": [0.12]}}, "height_of_its_lowest_F_over_the_outermost_O_ang": 1.43, "its_most_changed_bonds_free_and_adsorbed_ang": {"C–F": [[1.338, 1.388], [1.339, 1.325], [1.338, 1.325]], "C–H": [[1.091, 1.088]]}, "largest_move_in_the_slab_but_for_H_ang": {"Ti": 0.07}, "shortest_distance_to_its_periodic_images_ang": 8.23}, "parts_of_the_energy_eV": {"straining_the_slab": 0.05, "straining_the_adsorbate": 0.05, "joining_the_two_in_those_shapes": -0.62}, "rVV10's_term_within_the_whole_eV": -0.19, "bader_charges_e": {"net_on_the_adsorbate's_atoms": -0.01, "at_its_closest_bonds_before_and_after": {"adsorbate F (which had bonds to 1 C)": [-0.67, -0.68], "surface Ti (which had bonds to 5 O)": [2.29, 2.32]}}, "dipole_of_the_free_adsorbate_debye": 1.56, "shift_of_the_vacuum_level_on_adsorption_eV": 0.09, "vibrations": {"about": "Harmonic and unscaled. The slab is fixed but for atoms bonded to the adsorbate (unless 6.5 or more times as heavy as their partner), so some modes are partly the slab's. The zero-point change is with all of it fixed. The adsorbed list has only modes with over 12% of their kinetic energy on the adsorbate. Modes against the surface are rough, and those under 100 cm⁻¹ aren't listed.", "free_per_cm": [3102, 1376, 1375, 1133, 1128, 1125, 696, 503, 503], "adsorbed_per_cm": [3161, 1381, 1353, 1163, 1156, 964, 693, 510, 487, 134], "change_of_zero_point_energy_on_adsorption_eV": 0.02}, "other_relaxed_structures": [{"binding": "1 of its F is bonded to 1 Ti of the surface.", "closest_bonds": ["adsorbate F (which had bonds to 1 C) to surface Ti (which had bonds to 5 O), 2.40 Å"], "energy_from_the_same_zero_eV": -0.48}], "structure": {"about": "In Å, from the slab's nearest atom, with z along the outward normal.", "cell_ang": [[11.325, 0.0, 0.0], [0.0, 10.247, 0.0], [0.0, 0.0, 30.0]], "adsorbate": ["C -1.87 1.46 2.05", "H -1.87 0.69 1.28", "F -2.95 1.42 2.81", "F -1.87 2.71 1.44", "F -0.79 1.42 2.81"], "nearest_atoms_of_the_slab": ["O 0.00 0.00 0.00", "Ti -1.87 3.51 -0.79", "O -3.74 0.00 0.00", "O -1.87 5.14 0.03", "O -1.87 1.56 -1.39", "O -3.78 3.01 -0.67", "O 0.03 3.01 -0.67", "Ti 0.02 1.18 -1.43", "Ti -3.76 1.18 -1.43", "O -1.87 -2.11 -0.64", "Ti 0.02 -1.61 -0.87", "Ti -3.76 -1.61 -0.87"]}}, "orbital_levels_from_the_vacuum_eV": {"about": "A thin slab's edges differ from a thick crystal's, and may be those of either face. An empty level within 1.2 eV of the vacuum is left out.", "r²SCAN+rVV10": {"clean_slab_over_the_whole_zone": {"highest_filled": -7.73, "lowest_empty": -4.96}, "free_adsorbate": {"highest_filled": -9.95}, "clean_slab_on_the_mesh": {"highest_filled": -7.85, "lowest_empty": -4.96}, "with_the_adsorbate_on_the_mesh": {"highest_filled": -7.94, "lowest_empty": -5.06, "shares_of_those_on_the_adsorbate": [0.0, 0.0]}}, "HSE06": {"clean_slab_over_the_whole_zone": {"highest_filled": -8.46, "lowest_empty": -4.55}, "free_adsorbate": {"highest_filled": -11.04}, "clean_slab_on_the_mesh": {"highest_filled": -8.58, "lowest_empty": -4.55}, "with_the_adsorbate_on_the_mesh": {"highest_filled": -8.69, "lowest_empty": -4.66, "shares_of_those_on_the_adsorbate": [0.0, 0.0]}}}, "runs_below": "They are those on the slab with its adsorbate, and any that ran out of memory. The references' had like inputs, and are left out with their warnings. The first steps were stopped after six on purpose, which the DFT code can call a failure.", "run_times": ["relaxations with a learned potential, and not DFT (149 atoms): 33 s on one shared H100.", "search for poses with the learned potential PET-MAD-S 1.6.0 and D3 (149 atoms): 2,006 s on 16 vCPUs (AMD EPYC).", "r²SCAN+rVV10 first steps from several poses in the DFT code, 3 runs (149 atoms): 241 to 475 s each on 8 vCPUs (AMD EPYC, Intel Xeon).", "r²SCAN+rVV10 relaxation, 4 runs (149 atoms): 73 to 274 s each on 8 vCPUs (AMD EPYC).", "r²SCAN+rVV10 forces at displaced structures, for vibrations, in the DFT code (149 atoms): 1,549 s on 8 vCPUs (AMD EPYC).", "r²SCAN+rVV10 single point, 2 runs (149 atoms): 285 to 498 s each on 8 vCPUs (AMD EPYC).", "rev-vdW-DF2 and RPBE single points (149 atoms): 48 s on 8 vCPUs (AMD EPYC).", "HSE06 single point (149 atoms): 21 s on one H200.", "ωB97M-V single point (149 atoms): 27 s on one H200."]}